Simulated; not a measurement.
{"formula": "CaYZnAl", "space_group": "F-43m", "property": "plasma frequency and Fermi velocity", "method": {"name": "r²SCAN", "program": "The DFT code and BoltzTraP2 26.3.1", "known_error": "In our tests on 28 metals, its plasma frequencies missed the measured ones by 13% in the median and were mostly too high, most of all in the magnets Fe and FeSn, at 1.7 and 2.6 times the measured."}, "notes": ["BoltzTraP2 interpolated the bands from 195 irreducible k-points. The sums over the Fermi surface are at 300 K, without spin–orbit coupling. The plasma frequency is Drude's, unscreened. All electrons are taken to have one mean free path λ, which isn't calculated. Correlations that make electrons heavier are left out."], "values": {"plasma_frequency_eV": 3.98, "rms_fermi_velocity_1e5_m_per_s": 5.95, "resistivity_times_mean_free_path_1e-16_ohm_m2": 19.7}, "structure": {"cell": {"a": 7.268}, "sites": [["Ca", "4a", 0, 0, 0], ["Y", "4b", 0.5, 0.5, 0.5], ["Zn", "4c", 0.25, 0.25, 0.25], ["Al", "4d", 0.75, 0.75, 0.75]], "relaxed_in": "r²SCAN", "starting_structure": "a calculated one from the Alexandria database"}, "ground_state": {"method": "r²SCAN", "program": "dft", "energy_above_hull_meV_per_atom": 71, "magnetic_order": "none"}, "notes_on_the_results": {"notes": ["On their own k-mesh, these sums have 0.41 states per eV and atom at the Fermi level."]}, "run_times": {"this_property": ["r²SCAN single point with band energies, 5 runs (4 atoms, 8×8×8 k-mesh): from 7 s (bands at 35 k-points) to 13 s (bands at 320 k-points) on 4 vCPUs (Intel Xeon), summing to 49 s.", "BoltzTraP2, band interpolation and Boltzmann transport, 3 runs (4 atoms, 3 bands): from 5 s (195 irreducible k-points) to 6 s (84 irreducible k-points) on 4 vCPUs (AMD EPYC), summing to 17 s.", "Together these used 4.4 vCPU-minutes."]}}